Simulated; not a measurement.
{"formula": "ZrSeS", "space_group": "P2_1/m", "property": "orbital make-up of the electronic states", "method": {"name": "r²SCAN+rVV10, with Löwdin's projections of the states", "program": "our DFT code", "known_error": "In our tests on 61 crystals, our DFT code and VASP agreed within 0.05 eV on a centre and 1 point on a share nine times in ten, but another choice of orbitals often changes a share by 10 to 60% of itself, and typically moves a centre by 0.1 eV, or by 0.3 for an early metal's d and 0.7 for a metal's p."}, "notes": ["Our DFT code projects the states on free atoms' orbitals, made orthogonal by Löwdin's method, and our own script averages over energy, so counts and shares are approximate.", "A shell's centre is the mean energy of the middle 80% of its filled states, over all its element's atoms, and its marks are the means around their 10% and 90% points. Its count includes its share of the bonds, so a formally empty shell has one too.", "Energies are from the valence-band top, and states are counted down to −17 eV. A shell may have gaps between its marks, so its centre is a mean and needn't be a level. Weight in a distant band can pull a mark far out, and the centre too.", "The shares of the highest filled and the lowest empty state are means over any states that are degenerate with them. Those within 0.3 eV can differ, since a flatter band nearby can outweigh that state.", "The rest of the states lies in shells that aren't named, such as most elements' outer s, or in no orbital, as between the atoms. Most metals' empty p shells aren't projected on, so their neighbours' counts and shares take in part of that weight.", "These states are calculated without spin–orbit coupling, which would split Se 4p."], "caution": "The crystal's structure or ground state is in some doubt; see the notes after the results.", "values": {"filled_shells": {"Zr 4d": {"electrons_per_atom": 2.6, "centre_eV": null, "lower_mark_eV": null, "upper_mark_eV": -1.5}, "Se 4p": {"electrons_per_atom": 4.5, "centre_eV": -2.2, "lower_mark_eV": -3.9, "upper_mark_eV": -0.8}, "S 3p": {"electrons_per_atom": 4.6, "centre_eV": -2.77, "lower_mark_eV": -4.1, "upper_mark_eV": -1.1}}, "shares_within_0.3_eV_of_the_valence_band_top_percent": {"Se 4p": 58, "S 3p": 35, "Zr 4d": 4, "the rest": 2}, "shares_within_0.3_eV_of_the_conduction_band_bottom_percent": {"Zr 4d": 75, "S 3p": 10, "Se 4p": 8, "the rest": 6}, "shares_of_the_highest_filled_state_percent": {"Se 4p": 60, "S 3p": 36, "Zr 4d": 1, "the rest": 3}, "shares_of_the_lowest_empty_state_percent": {"Zr 4d": 79, "Se 4p": 8, "S 3p": 8, "the rest": 5}}, "structure": {"cell": {"a": 6.459, "b": 3.732, "c": 6.075, "beta": 90.66}, "sites": [["Zr", "2e", 0.2452, 0.25, 0.0046], ["Se", "2e", 0.5866, 0.25, 0.2603], ["S", "2e", 0.9141, 0.25, 0.7647]], "relaxed_in": "r²SCAN+rVV10", "starting_structure": "a calculated one from the Alexandria database"}, "ground_state": {"method": "r²SCAN+rVV10", "program": "our DFT code", "energy_above_hull_meV_per_atom": 2, "magnetic_order": "none"}, "notes_on_the_results": {"notes": ["Part of Zr 4d lies far down, among the s bands, which pull its lower mark down to −9.6 eV, and can pull its centre too, which comes out at −3.33 eV, so neither is given as a value.", "The remaining notes are on the crystal's structure and ground state.", "At its size, the gap in r²SCAN+rVV10 is typically 20 to 40% too narrow, by our tests, and can be under half the real one."]}, "run_times": {"this_property": ["Our DFT code, r²SCAN+rVV10 single point with density of states (6 atoms, 200 k-points, 1,215-point k-mesh for the density of states): 18 s on 16 vCPUs (AMD EPYC)."]}}